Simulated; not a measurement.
{"formula": "VAs2O7", "space_group": "P2_1", "property": "effective masses", "method": {"name": "r²SCAN+U without spin–orbit coupling or phonons, as the bare bands' conductivity masses, averaged over each edge's carriers at 300 K", "program": "The DFT code and BoltzTraP2 26.3.1"}, "notes": ["A carrier's mass is the harmonic mean over directions.", "The distance to the next band is the least at one k-point, among the states within 0.1 eV of the edge.", "The moments are held in their order, which a real crystal may have lost at 300 K. Another order, even of nearly the same energy, can halve or double a heavy mass.", "Values are capped at 50 mₑ. A heavier mass is only rough, and the interpolation's noise can make it far too light.", "These masses can depend strongly on the U, and with the same U two codes differed by a quarter in one of our tests. Real carriers in such a crystal may hop as small polarons, which are left out.", "The remaining notes are on the crystal's structure and ground state.", "r²SCAN+U can choose the wrong magnetic order, or give one to a crystal that really has none.", "A U can give moments to a compound with one d electron that really has none, as it does the metal SrVO₃, and VO₂, whose ions really pair."], "caution": "Some of these results are doubtful; see the notes after them.", "values": {"electron_mass_mₑ": 16, "electron_masses_by_direction_mₑ": {"along a": 7.6, "along b": 22, "normal to the ab plane": "over 50"}, "electron_density_of_states_mass_mₑ": 11, "effective_density_of_conduction_states_at_300_K_per_cm3": 9.1e+20, "distance_to_the_next_conduction_band_of_its_spin_eV": 0.0, "hole_mass_mₑ": 40, "hole_masses_by_direction_mₑ": {"at 4° from c": 28, "along b": 30, "at 4° from the normal to the bc plane": "over 50"}, "hole_density_of_states_mass_mₑ": 15, "effective_density_of_valence_states_at_300_K_per_cm3": 1.5e+21, "distance_to_the_next_valence_band_of_its_spin_eV": 0.0}, "structure": {"cell": {"a": 4.957, "b": 7.979, "c": 7.265, "beta": 106.88}, "sites": [["V", "2a", 0.2124, 0, 0.2274], ["As", "2a", 0.2184, 0.2722, 0.5931], ["As", "2a", 0.4031, 0.6749, 0.009], ["O", "2a", 0.1099, 0.1698, 0.386], ["O", "2a", 0.0715, 0.8218, 0.3415], ["O", "2a", 0.156, 0.5277, 0.9537], ["O", "2a", 0.2818, 0.8677, 0.0233], ["O", "2a", 0.397, 0.1206, 0.7576], ["O", "2a", 0.3817, 0.1791, 0.1317], ["O", "2a", 0.4179, 0.4414, 0.594]], "relaxed_in": "r²SCAN+U (U = 1 eV on V)", "starting_structure": "a calculated one from the Open Quantum Materials Database"}, "ground_state": {"method": "r²SCAN+U", "program": "dft", "energy_above_hull_meV_per_atom": 7, "magnetic_order": "antiferromagnetic"}, "notes_on_the_results": {"notes": ["Electrons: 7.62 mₑ along a, 22.3 along b and 77 normal to the ab plane, with a harmonic mean of 15.9. Their density-of-states mass, with all bands and valleys, is 11.0 mₑ. At the edge's own wavevector, the next band of its spin lies 0.08 eV higher. Among the states within 0.1 eV of the edge, that vertical distance falls to zero.", "Holes: 27.6 mₑ at 4° from c, 29.9 along b and 200 at 4° from the normal to the bc plane, with a harmonic mean of 40.1. Their density-of-states mass, with all bands and valleys, is 15.3 mₑ. At the edge's own wavevector, the next band of its spin lies 0.08 eV lower. Among the states within 0.1 eV of the edge, that vertical distance falls to zero.", "The gap of these bands, 1.44 eV, is well under HSE06's, 3.08, but HSE06 can overstate the gaps of such compounds, so either may be the nearer.", "The magnetic cell is twice as large as the crystal's primitive cell. That folds the bands, so the next band can be the same one, brought from another wavevector."], "on_the_method": {"known_error": "We have no test on magnets or on bands as narrow as its electrons' and holes', whose masses depend strongly on the functional and the U, and whose real carriers often hop as small polarons."}}, "run_times": {"this_property": ["r²SCAN+U single point with band energies, 4 runs (40 atoms, 72 k-points, spin-polarised): from 95 s (bands at 39 k-points) to 6.3 min (bands at 320 k-points) on 16 vCPUs (AMD EPYC), summing to 19 min.", "BoltzTraP2, band interpolation and Boltzmann transport (40 atoms, 12 bands, 186 irreducible k-points): 5 s on 4 vCPUs (AMD EPYC).", "Together these used 5.1 vCPU-hours."]}}